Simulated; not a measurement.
{"formula": "SrSe", "space_group": "Fm-3m", "property": "Seebeck coefficient against doping and temperature", "of": {"carriers": "holes"}, "method": {"name": "Boltzmann equation at a constant relaxation time, on HSE06's bands with spin–orbit coupling, as our own script fitted them to its levels and r²SCAN's", "program": "The DFT code and BoltzTraP2 26.3.1"}, "notes": ["BoltzTraP2 interpolated the bands from 111 k-points that symmetry leaves distinct, and misses further points near the edges by about 1 meV.", "Each mass is that of one parabolic band with as many holes and the same conductivity or Seebeck coefficient.", "While one sign of carrier conducts, the coefficient depends on how the relaxation time changes with energy, and not on its length. The second set of values has scattering in proportion to the density of states, which in doped crystals missed measurements by more, nearly always falling short, and sometimes had the wrong sign.", "Doping only moves the Fermi level in the static crystal's bands, which is crude at 10²¹ per cm³. Phonon drag and polarons are left out, and whether the crystal can be so doped or so heated isn't calculated.", "The remaining notes are on the crystal's structure and ground state.", "The gap in r²SCAN+rVV10 is typically 20 to 30% too narrow, by our tests."], "caution": "Some of these results are doubtful; see the notes after them.", "structure": {"cell": {"a": 6.243}, "sites": [["Sr", "4a", 0, 0, 0], ["Se", "4b", 0.5, 0.5, 0.5]], "relaxed_in": "r²SCAN+rVV10", "starting_structure": "a measured one from the Crystallography Open Database"}, "values": {"net_doping_per_cm3": [1e+18, 1e+19, 1e+20, 1e+21], "seebeck_coefficient_microvolt_per_K": {"300 K": [495, 300, 126, 37], "600 K": [590, 393, 205, 75], "900 K": [652, 455, 263, 115]}, "seebeck_coefficient_with_scattering_by_density_of_states_microvolt_per_K": {"300 K": [441, 247, 84, 8], "600 K": [530, 333, 148, 22], "900 K": [583, 386, 194, 42]}, "conductivity_over_relaxation_time_1e18_per_ohm_m_s": {"300 K": [0.041, 0.41, 3.9, 28], "600 K": [0.037, 0.37, 3.6, 28], "900 K": [0.033, 0.33, 3.2, 26]}, "fermi_level_below_the_valence_band_top_eV": {"300 K": [-0.08, -0.02, 0.07, 0.29], "600 K": [-0.23, -0.11, 0.03, 0.28], "900 K": [-0.39, -0.21, -0.02, 0.25]}, "conductivity_mass_in_electron_masses": {"300 K": [0.68, 0.69, 0.73, 0.99], "600 K": [0.76, 0.76, 0.79, 1.0], "900 K": [0.85, 0.85, 0.87, 1.1]}, "seebeck_mass_in_electron_masses": {"300 K": [1.0, 1.0, 1.0, 1.2], "600 K": [1.1, 1.1, 1.1, 1.3], "900 K": [1.1, 1.1, 1.2, 1.4]}, "highest_power_factor_over_relaxation_time_1e10_W_per_m_K2_s": {"300 K": 6.2, "600 K": 17, "900 K": 35}, "doping_at_that_power_factor_per_cm3": {"300 K": 8e+19, "600 K": 3e+20, "900 K": 1e+21}, "seebeck_coefficient_at_that_power_factor_microvolt_per_K": {"300 K": 138, "600 K": 134, "900 K": 115}, "gap_of_these_bands_eV": 2.92}, "ground_state": {"method": "r²SCAN+rVV10", "program": "dft", "energy_above_hull_meV_per_atom": 0, "magnetic_order": "none"}, "notes_on_the_results": {"notes": ["The bands are r²SCAN's, corrected by a fit to HSE06's own levels at 58 k-points. Near the edges the fit misses a point that is left out of it by about 1 meV, on average.", "The bands have a gap of 2.92 eV, against a gap of 2.51 eV in r²SCAN with spin–orbit coupling.", "Within 0.3 eV of their top, the valence bands have maxima at Γ (one valley, shared by 2 bands).", "The highest power factor is sought among the dopings of 10¹⁷ to 10²¹ per cm³ that give the coefficient the carriers' own sign, and leave the Fermi level within 0.5 eV of the gap. At 900 K it is still rising at one of those limits."], "on_the_method": {"known_error": "In our only tests with gaps over 1 eV in r²SCAN, on three oxides and TiCoSb, whose gaps reach 2.2 eV, it fell short of all 14 measured coefficients, typically by a third."}}, "run_times": {"this_property": ["r²SCAN single point, 2 runs (2 atoms): 4 s (5×5×5 k-mesh) and 5 s (9×9×9 k-mesh) on 4 vCPUs (AMD EPYC).", "r²SCAN single point with band energies, 2 runs (2 atoms, 5×5×5 k-mesh): 3 s (bands at 6 k-points) and 5 s (bands at 46 k-points) on 4 vCPUs (AMD EPYC).", "r²SCAN+SOC single point with band energies, 5 runs (2 atoms, 5×5×5 k-mesh): from 3 s (bands at 10 k-points) to 7 s (bands at 71 k-points) on 4 vCPUs (AMD EPYC), summing to 27 s.", "Gaussian-process model of a hybrid's correction to the bands, 3 runs: 1 s each on 4 vCPUs (AMD EPYC), summing to 3 s.", "HSE06+SOC single point with band energies, 2 runs (2 atoms, 5×5×5 k-mesh, light settings): 20 s (bands at 20 k-points) and 23 s (bands at 28 k-points) on 16 vCPUs (AMD EPYC).", "BoltzTraP2, band interpolation and Boltzmann transport (2 atoms, 4 bands, 111 irreducible k-points): 9 s on 4 vCPUs (AMD EPYC).", "BoltzTraP2, band interpolation and search for valleys (2 atoms, 4 bands, 111 irreducible k-points): 4 s on 4 vCPUs (AMD EPYC).", "Together these used 15 vCPU-minutes."]}}